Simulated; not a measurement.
{"formula": "Fr2Zn2Se3", "space_group": "C2/m", "property": "electric field gradients and quadrupole couplings", "method": {"name": "r²SCAN+rVV10", "program": "dft", "known_error": "In our tests on 74 crystals, 83 quadrupole couplings of various elements lay typically 10% from the measured ones, and within 25% four times in five, though small ones can be far off."}, "notes": ["The gradients are for atoms at rest. Vzz is the tensor's principal value of largest size. A coupling is the size of eQVzz/h, for the isotope's tabulated quadrupole moment Q (Stone, IAEA, INDC(NDS)-0833, 2021). A site's number counts its element's sites in the structure's order.", "We haven't compared a gradient at Fr with measurement, so the known error doesn't cover it.", "The values leave out spin–orbit coupling.", "The remaining notes are on the crystal's structure and ground state.", "Nearly all the compounds of Fr from which the hull is built are copies of like elements' compounds, so a missing competing phase is likelier than usual.", "The gap in r²SCAN+rVV10 is typically 20 to 30% too narrow, by our tests."], "caution": "Some of these results are doubtful; see the notes after them.", "values": {"sites": {"Fr": {"Vzz_1e21_V_per_m2": -23.1, "asymmetry": 0.52}, "Zn": {"Vzz_1e21_V_per_m2": 1.38, "asymmetry": 0.68, "Vzz_axis": "at 85° to its shortest bond (to Se)", "isotope": "67Zn", "quadrupole_coupling_size_MHz": 4.06, "highest_NQR_line_MHz": 1.13}, "Se1": {"Vzz_1e21_V_per_m2": 27.9, "asymmetry": 0.33}, "Se2": {"Vzz_1e21_V_per_m2": -9.43, "asymmetry": 0.96}}}, "structure": {"cell": {"a": 13.786, "b": 4.193, "c": 9.048, "beta": 123.82}, "sites": [["Fr", "4i", 0.4242, 0, 0.6435], ["Zn", "4i", 0.1929, 0, 0.0619], ["Se", "2a", 0, 0, 0], ["Se", "4i", 0.1936, 0, 0.7816]], "relaxed_in": "r²SCAN+rVV10", "starting_structure": "a guess, made by putting other elements into a known structure and scaling its cell"}, "ground_state": {"method": "r²SCAN+rVV10", "program": "dft", "energy_above_hull_meV_per_atom": 64, "magnetic_order": "none"}, "notes_on_the_results": {"notes": ["Where the asymmetry is near 1, Vzz's sign and axis say little."]}, "run_times": {"this_property": ["r²SCAN+rVV10 single point with electric field gradients (7 atoms, 200 k-points): 58 s on 4 vCPUs (Intel Xeon)."]}}